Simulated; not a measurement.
{"formula": "AgCd2AlS4", "space_group": "I-42m", "property": "point defect", "of": {"defect": "In on Cd's site"}, "method": {"name": "DD-RSH-CAM supercell at one k-point, with the atoms held where r²SCAN left them after a search in PBEsol, and corrected for its size", "program": "VASP 6.6.1, with our DFT code for the band gap and the permittivities, and pydefect 0.10.1 for the correction", "known_error": "Seventeen donors' levels were 0.19 eV from measured ones on average, but the six deeper than 0.1 eV were 0.4 off and the worst 1.7."}, "notes": ["Charges from +1 to −1 were calculated, in a supercell of 48 atoms whose images lie 10.7 Å apart. There, at one mean-value k-point, away from Γ, VASP relaxed ten defect structures with PBEsol, and then, with r²SCAN, the best at each charge that the defect held. A relaxation stops, often at its first step in the second functional, once it is predicted to gain under 4 meV more in the first or 8 meV in the second, and that gain is counted. One that runs out of steps may have up to 50 meV left. The size correction (after Kumagai and Oba) uses a static permittivity of 8.3 to 8.6 by axis.", "VASP then ran DD-RSH-CAM on four of the defect's structures and on the perfect cell, with the atoms held. Those are the states that were stable in r²SCAN or might become so, and the hybrid hasn't tested any other charge. The valence-band top is the perfect cell's highest level, moved by r²SCAN's step from its k-point to the true top, and the gap of 3.1 eV is DD-RSH-CAM's by our DFT code. DD-RSH-CAM's share of exact exchange falls from 100% at short range to 19% at long range, which is the inverse of the crystal's electronic permittivity, and is half way between at 0.4 Å.", "Only the nearest neighbours are listed, so longer bonds may be left out.", "A shallow level's depth isn't the hybrid's own, since the model takes its mass and permittivity from the study in r²SCAN.", "The remaining notes are on the crystal's structure and ground state.", "r²SCAN puts Cu's and Ag's filled d levels too high, so such a compound's gap is typically 0.6 to 1.1 eV too narrow, and can close."], "values": {"host_band_gap_eV": 3.13, "stable_charges": [1, 0], "further_charges_may_be_stable": true, "transition_levels": [{"charges": "+1/0", "above_valence_band_eV": 3.09, "below_conduction_band_eV": 0.04, "kind": "shallow donor"}]}, "structure": {"cell": {"a": 5.818, "c": 10.997}, "sites": [["Ag", "2a", 0, 0, 0], ["Cd", "4d", 0, 0.5, 0.25], ["Al", "2b", 0, 0, 0.5], ["S", "8i", 0.2271, 0.2271, 0.3843]], "relaxed_in": "r²SCAN", "starting_structure": "a calculated one, made by putting other elements into a structure from the Materials Project or the Crystallography Open Database and relaxing it with the learned potential PET-OMat"}, "ground_state": {"method": "r²SCAN", "program": "our DFT code", "energy_above_hull_meV_per_atom": 0, "magnetic_order": "none"}, "notes_on_the_results": {"notes": ["As the Fermi level rises through the gap, the defect's charge goes from +1 to 0. (+1/0) is shallow: no deeper state of its electron was found, and a hydrogen-like model with a calculated band mass of 0.21 free-electron masses binds it by roughly 0.04 eV. No negative state was found to be stable in the gap (but no starting structure put a second electron into the first one's distortion).", "Counting from the valence-band top, the study from r²SCAN's energies, in HSE06's gap of 2.5 eV, has (+1/0) at 2.22 eV. That puts (+1/0) 0.25 eV below HSE06's conduction-band bottom. That study's energy at a charge of 0 isn't plain r²SCAN's, whose self-interaction tends to spread a carrier. The trapped electron's energy is taken from its orbital, as calculated in the same structure without that carrier. Not all of that study's levels are settled.", "At a charge of +1, it has 4 S at 2.49 Å, where Cd had 4 S at 2.54 Å."]}, "run_times": {"this_property": ["Our DFT code, r²SCAN DFPT permittivity and Born charges with their ground state (8 atoms, 75 k-points, further k-points of its own for the field's response): 33 s on 4 vCPUs (AMD EPYC).", "Our DFT code, RPA@r²SCAN dielectric matrix at one q-point with its ground state (8 atoms, 4 k-points, 776 empty bands, 150 eV screening cutoff): 13 s on 16 vCPUs (AMD EPYC).", "Our DFT code, DD-RSH-CAM single point (8 atoms, 75 k-points): 41 s on 16 vCPUs (AMD EPYC).", "Our DFT code, DD-RSH-CAM's screened stand-in single point with band energies (8 atoms, 75 k-points, bands at 2 k-points): 58 s on 16 vCPUs (AMD EPYC).", "Our DFT code, r²SCAN single point (8 atoms, 75 k-points): 7 s on 4 vCPUs (AMD EPYC).", "Our DFT code, HSE06 single point with band energies (8 atoms, 75 k-points, bands at 2 k-points): 58 s on 16 vCPUs (AMD EPYC).", "Our DFT code, r²SCAN single point with band energies (8 atoms, 5×5×5 k-mesh, bands at 4 k-points): 8 s on 4 vCPUs (AMD EPYC).", "Our DFT code, r²SCAN DFPT Γ-point phonons, permittivity and Born charges with their ground state (8 atoms, 75 k-points, further k-points of its own for the field's response): 75 s on 4 vCPUs (Intel Xeon 6975P-C).", "pydefect, finite-size charge corrections, 16 runs: 2 to 3 s each on 4 vCPUs (AMD EPYC), summing to 35 s.", "Its runs, timed or not, include those on the perfect crystal, and the semilocal search for the defect's structures."]}}